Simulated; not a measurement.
{"formula": "Ti6RhGe2", "space_group": "P-62m", "property": "electric field gradients and quadrupole couplings", "method": {"name": "r²SCAN", "program": "dft", "known_error": "In our tests on 74 crystals, none a known magnet or with a U, 83 quadrupole couplings lay typically 10% from the measured ones, but small ones can be far off, and in four salts with nearly degenerate d orbitals Fe's Mössbauer splittings were mostly 1.6 to 3 times too large."}, "notes": ["The gradients are for atoms at rest. Vzz is the tensor's principal value of largest size. A coupling is the size of eQVzz/h, for the isotope's tabulated quadrupole moment Q (Stone, IAEA, INDC(NDS)-0833, 2021). A site's number counts its element's sites in the structure's order.", "The remaining notes are on the crystal's structure and ground state.", "r²SCAN can give a metal moments that are too large, or that the real one lacks, and can choose the wrong order."], "caution": "Some of these results are doubtful; see the notes after them.", "values": {"sites": {"Ti1": {"Vzz_1e21_V_per_m2": 2.75, "asymmetry": 0.01, "Vzz_axis": "at right angles to c", "isotope": "49Ti", "quadrupole_coupling_size_MHz": 16.4, "highest_NQR_line_MHz": 3.51}, "Ti2": {"Vzz_1e21_V_per_m2": -1.74, "asymmetry": 0.68, "isotope": "49Ti", "quadrupole_coupling_size_MHz": 10.4, "highest_NQR_line_MHz": 2.11}, "Rh": {"Vzz_1e21_V_per_m2": 19.5, "asymmetry": 0.0}, "Ge": {"Vzz_1e21_V_per_m2": 10.3, "asymmetry": 0.02, "isotope": "73Ge", "quadrupole_coupling_size_MHz": 48.9, "highest_NQR_line_MHz": 8.15}}}, "structure": {"cell": {"a": 7.235, "c": 3.227}, "sites": [["Ti", "3f", 0.4066, 0, 0], ["Ti", "3g", 0.7364, 0, 0.5], ["Rh", "1a", 0, 0, 0], ["Ge", "2d", "1/3", "2/3", 0.5]], "relaxed_in": "r²SCAN", "starting_structure": "a guess, made by putting other elements into a known structure and scaling its cell"}, "ground_state": {"method": "r²SCAN", "program": "dft", "energy_above_hull_meV_per_atom": 72, "magnetic_order": "antiferromagnetic"}, "notes_on_the_results": {"notes": ["At Rh and Ge, a coarser mesh of k-points may change the gradient by up to a quarter, or by 0.04 × 10²¹ V/m² where it is small.", "The gradients are those of the magnetic state, whose order, uneven filling of the orbitals or slight distortion can give a site a gradient or an asymmetry that the structure's symmetry forbids. Where it makes a site's atoms differ, the largest is given. Vzz runs from +2.62 to +2.75 at Ti1 and from ±1.52 to 1.74 at Ti2. An NQR line leaves out the hyperfine field of that order, which would split it."]}, "run_times": {"this_property": ["r²SCAN single point with electric field gradients, 2 runs (18 atoms, spin-polarised): 72 s (300 k-points) and 2.0 min (672 k-points) on 16 vCPUs (AMD EPYC)."]}}